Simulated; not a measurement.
{"formula": "Tc3Se4I", "space_group": "P2_1/c", "property": "point defect", "of": {"defect": "interstitial H"}, "method": {"name": "HSE06 supercell at one k-point, with the atoms held where r²SCAN+rVV10 left them after a search in PBEsol, and corrected for its size", "program": "VASP 6.6.1, with our DFT code for the band gap and the permittivities, and pydefect 0.10.1 for the correction", "known_error": "Hydrogen's levels were 0.09 eV from measured ones on average in eight semiconductors."}, "notes": ["Charges from +1 to −1 were calculated, in a supercell of 64 atoms whose images lie 11.3 Å apart. There, at one mean-value k-point, away from Γ, VASP relaxed 14 defect structures with PBEsol, and then, with r²SCAN+rVV10, the best at each charge that the defect held. A relaxation stops, often at its first step in the second functional, once it is predicted to gain under 4 meV more in the first or 8 meV in the second, and that gain is counted. One that runs out of steps may have up to 50 meV left. The size correction (after Kumagai and Oba) uses a static permittivity of 8.2 to 11.9 by axis.", "Only its likeliest places were calculated, so a lower one may have been missed. Only the nearest neighbours are listed, so longer bonds may be left out.", "The remaining notes are on the crystal's structure and ground state.", "With spin–orbit coupling a gap in r²SCAN+rVV10 is usually too narrow, so it needn't be nearer the real one than the gap without."], "caution": "Some of these results are doubtful; see the notes after them.", "values": {"host_band_gap_eV": 1.45, "stable_charges": [1, 0, -1], "transition_levels": [{"charges": "+1/0", "above_valence_band_eV": 1.14, "below_conduction_band_eV": 0.31}, {"charges": "0/-1", "above_valence_band_eV": 1.42, "below_conduction_band_eV": 0.03}]}, "structure": {"cell": {"a": 6.585, "b": 12.039, "c": 11.313, "beta": 115.6}, "sites": [["Tc", "4e", 0.0355, 0.1422, 0.4492], ["Tc", "4e", 0.0412, 0.0564, 0.6606], ["Tc", "4e", 0.3027, 0.5227, 0.0614], ["Se", "4e", 0.2215, 0.7102, 0.9584], ["Se", "4e", 0.2679, 0.0662, 0.3412], ["Se", "4e", 0.2996, 0.6029, 0.2634], ["Se", "4e", 0.3679, 0.1637, 0.6675], ["I", "4e", 0.112, 0.1335, 0.9084]], "relaxed_in": "r²SCAN+rVV10", "starting_structure": "a calculated one from the Materials Project"}, "ground_state": {"method": "r²SCAN+rVV10", "program": "our DFT code", "energy_above_hull_meV_per_atom": 0, "magnetic_order": "none"}, "notes_on_the_results": {"notes": ["VASP then ran HSE06 on three of the defect's structures and on the perfect cell, with the atoms held. Those are the states that were stable in r²SCAN or might become so, and the hybrid hasn't tested any other charge. The valence-band top is the perfect cell's highest level, moved by r²SCAN's step from its k-point to the true top, and the gap of 1.4 eV is HSE06's by our DFT code. These values leave out spin–orbit coupling, which narrows the ground state's gap by 0.17 eV.", "As the Fermi level rises through the gap, the defect's charge goes from +1 to 0, then −1. (+1/0) lies 1.14 eV above the valence-band top and 0.31 eV below the conduction-band bottom. (0/−1) lies 1.42 eV above the valence-band top and 0.03 eV below the conduction-band bottom.", "Counting from the valence-band top, the study from r²SCAN+rVV10's energies, in the same gap, has (+1/0) at 1.12 eV; (0/−1) at 1.28 eV.", "At a charge of +1, it has 1 Se at 1.59 Å. At a charge of 0, with one unpaired electron and 56% of the atoms' spin on one Tc, it has 1 Tc at 1.63 Å. At a charge of −1, it has 1 Tc at 1.63 Å.", "The level (0/−1) lies so near the conduction-band bottom that the charge −1 may not be stable.", "The remaining notes are on the crystal's structure and ground state.", "The ground state's band edges weren't searched for again with spin–orbit coupling, so its gap with that may be too wide.", "At its size, the gap in r²SCAN+rVV10 is typically 20 to 40% too narrow, by our tests, and can be under half the real one."]}, "run_times": {"this_property": ["Our DFT code, r²SCAN single point (32 atoms, 12 k-points): 40 s on 4 vCPUs (Intel Xeon).", "Our DFT code, r²SCAN single point (32 atoms, 63 k-points): 25 s on 16 vCPUs (AMD EPYC).", "Our DFT code, r²SCAN single point with band energies, 3 runs (32 atoms): from 15 s (12 k-points, bands at 11 k-points) to 35 s (12 k-points, bands at 48 k-points) on 16 vCPUs, summing to 71 s.", "Our DFT code, HSE06 single point with band energies (32 atoms, 12 k-points, bands at 1 k-point): 7.4 min on 32 vCPUs (Intel Xeon).", "Our DFT code, r²SCAN DFPT Γ-point phonons, permittivity and Born charges with their ground state (32 atoms, 36 k-points, further k-points of its own for the field's response): 15 min on 16 vCPUs (Intel Xeon).", "pydefect, finite-size charge corrections, 16 runs: 2 to 3 s each on 4 vCPUs, summing to 34 s.", "Its runs, timed or not, include those on the perfect crystal, and the semilocal search for the defect's structures."]}}